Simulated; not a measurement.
{"material": "amorphous SiO₂/largely crystalline HfO₂ with an oxide layer of 75% Sm and 25% Ga", "family": "dipole layers between amorphous silica and largely crystalline hafnia", "design": {"dopant": "Sm", "codopant": "Ga", "share": 25}, "added_cations_1e14_per_cm2": {"Ga": 1.81, "Sm": 5.44}, "method": "Learned potentials made this structure. NEP89 quenched the two films, and PET-MAD relaxed them, and then, with every mass set to 25 u, melted the middle of the stack at 5000 K, held it at 3200 K for 4.5 ps, cooled it to 1400 K in 9 ps and then to 100 K, and relaxed it. r²SCAN in our DFT code at 500 eV (PAW, Γ point, dipole correction) then relaxed it for up to 12 steps, towards 0.12 eV/Å. Atoms tagged 0 stayed where the potentials put them, and those tagged 2 moved as one body. The undoped stacks' and crystalline oxides' values were calculated beforehand in our DFT code, with the same PAW files. A threshold shift is the vacuum step of a blank, which is the same stack with a layer of HfO₂, less this stack's. The learned potential is poor for open 4f shells, so it melted Y in place of Sm, and only the DFT relaxation tells the two apart. There Sm is trivalent, with its 4f electrons held in the core, so their levels are left out of the gap.", "check_against_measurements": "This method missed its check: for six elements, differences between mean shifts were 0.32 V off, where 0.25 was allowed and predicting no change gives 0.44. That supports a large change's direction, and not its size. The other quantities are unchecked. No measured shift was compared for Ga. No measured shift was compared for Sm.", "limits": "There is no silicon channel, gate metal or fixed charge, and the layer was put at the interface by hand. The potentials have no explicit long-range electrostatics. PET-MAD's energies favour large dipoles more than r²SCAN's do, so it probably exaggerates differences between layers. The slab's free faces can set its gap. The melt's height is fixed by an assumed volume for each oxide, which the added thickness mostly repeats.", "note": "This is one small glass. Its step scatters from glass to glass by 0.6 to 1.2 V, depending on the layer, so only the mean of many is a prediction. A state's shares are as our DFT code divides it among the atoms, and another division would give other shares.", "caution": "Some of these results are doubtful; see the notes after them.", "zero_of_the_shifts": "The blank only adds HfO₂ to HfO₂, which should shift nothing, yet its vacuum step lies 0.26 ± 0.05 V from that of the stack with no layer, for an unknown cause. So the zero of these shifts is unsure by about that much, and those from the blank were mostly more negative than the measured ones.", "threshold_shift_of_all_cells_V": {"mean": -0.354, "standard_error": 0.072, "cells": 126, "mean_from_the_stack_with_no_layer": -0.102}, "r2SCAN": {"vacuum_step_hafnia_less_silica_eV": -0.863, "slab_gap_eV": 4.376, "highest_filled_state_shares": {"O": 0.95, "Si": 0.0, "Hf": 0.04, "Sm": 0.01, "Ga": 0.0}, "lowest_empty_state_shares": {"O": 0.66, "Si": 0.06, "Hf": 0.1, "Sm": 0.09, "Ga": 0.1}, "threshold_shift_V": -0.192, "largest_force_left_eV_per_angstrom": 0.09, "dopants": {"Ga": {"effective_coordination_number": 3.75, "oxygen_bond_angstrom": 1.839, "share_of_its_oxygens_on_Si": 0.38, "share_of_its_oxygens_on_Hf": 0.62}, "Sm": {"effective_coordination_number": 5.32, "oxygen_bond_angstrom": 2.335, "share_of_its_oxygens_on_Si": 0.5, "share_of_its_oxygens_on_Hf": 0.57}}, "Si_O_Si_bridges": 41, "oxygens_on_one_Si": 14, "O_O_bonds": 0}, "structure_from_the_learned_potentials": {"cell_angstrom": [10.5, 10.5, 29.0], "elements": "O Si O O O Si Si Si Si O O Si O O Si O O Si O O O Si O O O O O Si Si Si O O O O O Si O Si O Si O O O Si Si O O O Si Si O O Si O Si O O O O O O Si O O Si O O O O O O Si Hf O O Hf O Hf O Hf O O Hf O Hf O O O O O Hf Hf Hf O O Hf O O O Hf O Hf O Hf O O O O Hf Hf Hf Hf O Hf O O O Hf O O O O O Hf O Hf O O O O Hf O O O O Hf O O O O O Hf O O O Sm Ga Sm O O O O O O O Sm O O Sm Ga Sm Sm O O", "tags": "00010110100001111010110111100011010001011100000110011110100001100101011122221121112222111111222122112222111122111222211221212211111221112122221111111111111111111111", "positions_angstrom": [[9.705, 2.914, 5.197], [5.353, 4.503, 6.608], [2.316, 9.972, 5.721], [6.02, 4.027, 10.755], [0.91, 6.389, 7.537], [1.516, 4.61, 16.498], [5.972, 9.033, 11.0], [0.956, 6.766, 5.938], [0.285, 8.048, 10.577], [6.154, 0.969, 7.803], [7.594, 1.298, 5.635], [10.492, 2.656, 8.347], [0.578, 3.699, 7.251], [7.345, 8.652, 10.2], [3.255, 1.535, 10.762], [1.636, 7.46, 9.836], [2.418, 0.199, 10.263], [9.18, 1.547, 5.973], [5.231, 9.956, 9.915], [6.654, 5.392, 6.228], [0.529, 4.396, 11.852], [3.686, 0.516, 13.616], [1.204, 1.643, 8.725], [10.407, 0.883, 13.422], [2.91, 1.364, 14.744], [2.875, 9.618, 13.451], [8.639, 5.055, 11.561], [7.882, 5.614, 7.234], [3.874, 9.891, 6.258], [2.011, 6.292, 8.723], [0.618, 7.699, 12.141], [6.72, 6.268, 9.927], [5.508, 2.968, 6.09], [2.874, 5.464, 12.06], [10.183, 0.298, 5.624], [0.75, 9.684, 6.187], [4.953, 0.424, 5.555], [7.923, 7.338, 9.493], [9.308, 1.839, 7.572], [2.043, 4.44, 11.158], [0.173, 9.646, 10.216], [2.451, 2.883, 11.081], [0.666, 5.363, 5.115], [6.073, 1.426, 6.237], [3.725, 6.947, 6.42], [9.153, 5.271, 6.389], [5.13, 4.514, 8.229], [2.029, 4.923, 9.569], [9.581, 3.812, 11.259], [10.303, 4.247, 5.93], [4.221, 5.457, 5.963], [9.909, 3.298, 9.734], [1.153, 0.034, 9.213], [7.854, 0.617, 14.015], [6.318, 4.696, 9.358], [3.804, 10.355, 7.822], [8.934, 2.57, 12.128], [2.442, 7.147, 5.484], [4.506, 8.368, 6.183], [0.769, 9.697, 7.82], [0.193, 8.203, 5.721], [6.561, 10.116, 13.854], [6.466, 9.904, 12.271], [7.91, 7.113, 7.884], [4.909, 0.551, 8.772], [8.892, 2.631, 14.879], [7.689, 4.542, 8.455], [4.317, 1.824, 9.562], [3.37, 6.848, 8.017], [5.11, 7.803, 11.625], [9.459, 7.262, 10.021], [9.095, 1.752, 13.51], [0.899, 6.601, 23.447], [0.89, 2.599, 21.879], [0.899, 5.124, 22.063], [4.397, 1.347, 23.459], [1.44, 6.039, 17.355], [2.731, 10.08, 18.519], [2.648, 5.451, 23.879], [1.056, 2.651, 19.526], [6.292, 6.656, 19.324], [6.014, 1.561, 19.697], [6.146, 4.011, 22.353], [6.149, 0.199, 23.885], [0.895, 1.344, 23.458], [7.895, 10.378, 22.064], [8.012, 8.99, 18.15], [2.595, 3.607, 20.278], [2.57, 9.032, 20.237], [3.461, 7.928, 18.064], [6.146, 5.068, 18.017], [4.429, 3.052, 19.544], [7.897, 6.6, 23.449], [4.393, 7.848, 21.871], [0.897, 10.379, 22.057], [6.811, 6.868, 15.255], [2.646, 2.641, 23.833], [7.892, 2.601, 21.873], [2.949, 4.231, 15.854], [9.807, 10.08, 18.355], [6.149, 7.89, 23.827], [7.896, 1.349, 23.457], [4.398, 10.375, 22.07], [2.647, 4.009, 22.357], [9.568, 6.506, 19.37], [5.2, 3.255, 17.611], [9.755, 3.48, 20.078], [0.553, 8.06, 15.109], [6.146, 9.262, 22.355], [9.646, 9.265, 22.343], [6.521, 10.46, 18.634], [2.061, 7.774, 16.456], [5.279, 6.056, 16.481], [4.397, 6.595, 23.454], [2.64, 7.893, 23.824], [9.639, 2.645, 23.835], [7.892, 7.85, 21.864], [0.827, 7.502, 19.837], [9.682, 8.998, 20.231], [9.648, 5.456, 23.877], [4.396, 5.124, 22.064], [8.136, 6.424, 13.872], [9.647, 7.896, 23.814], [4.079, 7.001, 19.717], [4.393, 2.597, 21.874], [2.645, 9.261, 22.349], [7.868, 3.866, 18.122], [0.282, 4.923, 15.464], [4.688, 10.293, 17.905], [6.342, 9.155, 20.208], [7.884, 7.766, 19.757], [9.648, 0.201, 23.875], [6.147, 5.449, 23.877], [8.463, 0.971, 18.991], [3.146, 1.689, 18.566], [7.807, 2.704, 19.768], [2.642, 0.199, 23.878], [4.317, 5.13, 19.006], [7.896, 5.128, 22.062], [0.899, 7.85, 21.86], [6.144, 2.642, 23.828], [9.645, 4.012, 22.358], [6.24, 3.987, 20.221], [0.866, 0.698, 19.075], [2.321, 6.326, 20.184], [1.012, 10.294, 14.813], [4.069, 5.526, 15.181], [4.462, 1.52, 16.495], [6.73, 0.958, 16.744], [3.016, 6.983, 14.793], [0.901, 3.588, 17.665], [9.774, 0.263, 16.438], [0.817, 8.629, 18.134], [7.803, 6.184, 16.843], [2.361, 9.837, 16.535], [6.637, 5.613, 12.117], [6.682, 8.8, 14.773], [3.973, 1.141, 12.158], [9.534, 5.141, 17.634], [8.298, 1.256, 15.947], [10.279, 6.323, 13.762], [3.05, 7.578, 12.53], [5.492, 5.736, 14.003], [5.19, 0.398, 14.347]]}, "structure_after_r2SCAN": {"cell_angstrom": [10.5, 10.5, 29.0], "elements": "O Si O O O Si Si Si Si O O Si O O Si O O Si O O O Si O O O O O Si Si Si O O O O O Si O Si O Si O O O Si Si O O O Si Si O O Si O Si O O O O O O Si O O Si O O O O O O Si Hf O O Hf O Hf O Hf O O Hf O Hf O O O O O Hf Hf Hf O O Hf O O O Hf O Hf O Hf O O O O Hf Hf Hf Hf O Hf O O O Hf O O O O O Hf O Hf O O O O Hf O O O O Hf O O O O O Hf O O O Sm Ga Sm O O O O O O O Sm O O Sm Ga Sm Sm O O", "tags": "00010110100001111010110111100011010001011100000110011110100001100101011122221121112222111111222122112222111122111222211221212211111221112122221111111111111111111111", "positions_angstrom": [[9.705, 2.914, 5.197], [5.353, 4.503, 6.608], [2.316, 9.972, 5.721], [6.079, 3.972, 10.72], [0.91, 6.389, 7.537], [1.566, 4.637, 16.374], [6.006, 9.04, 10.976], [0.956, 6.766, 5.938], [0.28, 8.081, 10.522], [6.154, 0.969, 7.803], [7.594, 1.298, 5.635], [10.492, 2.656, 8.347], [0.578, 3.699, 7.251], [7.378, 8.645, 10.195], [3.247, 1.543, 10.686], [1.65, 7.483, 9.813], [2.436, 0.18, 10.222], [9.18, 1.547, 5.973], [5.243, 9.96, 9.904], [6.654, 5.392, 6.228], [0.532, 4.388, 11.824], [3.667, 0.584, 13.476], [1.204, 1.643, 8.725], [10.29, 1.023, 13.164], [2.824, 1.476, 14.504], [2.872, 9.692, 13.29], [8.736, 5.232, 11.535], [7.882, 5.614, 7.234], [3.874, 9.891, 6.258], [2.011, 6.292, 8.723], [0.606, 7.765, 12.077], [6.697, 6.268, 9.879], [5.508, 2.968, 6.09], [2.928, 5.379, 12.024], [10.183, 0.298, 5.624], [0.75, 9.684, 6.187], [4.953, 0.424, 5.555], [7.928, 7.324, 9.484], [9.308, 1.839, 7.572], [2.043, 4.405, 11.134], [0.155, 9.68, 10.191], [2.387, 2.842, 11.02], [0.666, 5.363, 5.115], [6.073, 1.426, 6.237], [3.725, 6.947, 6.42], [9.153, 5.271, 6.389], [5.13, 4.514, 8.229], [2.016, 4.923, 9.557], [9.562, 3.909, 11.195], [10.303, 4.247, 5.93], [4.221, 5.457, 5.963], [9.908, 3.359, 9.693], [1.152, 0.04, 9.198], [7.776, 0.77, 13.909], [6.322, 4.686, 9.344], [3.804, 10.355, 7.822], [8.761, 2.734, 12.009], [2.442, 7.147, 5.484], [4.506, 8.368, 6.183], [0.769, 9.697, 7.82], [0.193, 8.203, 5.721], [6.536, 10.207, 13.808], [6.474, 9.923, 12.235], [7.91, 7.113, 7.884], [4.909, 0.551, 8.772], [8.839, 2.796, 14.712], [7.689, 4.542, 8.455], [4.296, 1.85, 9.489], [3.37, 6.848, 8.017], [5.173, 7.786, 11.581], [9.485, 7.278, 9.944], [8.987, 1.877, 13.361], [0.901, 6.741, 23.26], [0.892, 2.739, 21.692], [0.9, 5.264, 21.876], [4.398, 1.487, 23.272], [1.537, 6.073, 17.199], [2.716, 10.18, 18.34], [2.65, 5.59, 23.692], [1.102, 2.696, 19.374], [6.296, 6.755, 19.26], [6.003, 1.669, 19.513], [6.148, 4.15, 22.166], [6.15, 0.338, 23.698], [0.897, 1.484, 23.272], [7.896, 10.517, 21.878], [7.982, 9.078, 17.941], [2.584, 3.739, 20.112], [2.54, 9.172, 20.068], [3.428, 8.058, 17.937], [6.164, 5.167, 17.953], [4.416, 3.175, 19.406], [7.899, 6.74, 23.263], [4.395, 7.988, 21.684], [0.898, 10.519, 21.87], [6.797, 6.992, 15.275], [2.647, 2.78, 23.646], [7.894, 2.74, 21.686], [3.0, 4.223, 15.74], [9.782, 10.16, 18.145], [6.151, 8.03, 23.64], [7.898, 1.488, 23.27], [4.4, 10.515, 21.883], [2.648, 4.148, 22.17], [9.578, 6.629, 19.295], [5.155, 3.421, 17.483], [9.771, 3.6, 19.802], [0.54, 8.082, 14.978], [6.148, 9.402, 22.168], [9.648, 9.404, 22.156], [6.491, 10.567, 18.438], [2.043, 7.861, 16.319], [5.242, 6.259, 16.497], [4.399, 6.735, 23.267], [2.642, 8.033, 23.637], [9.641, 2.784, 23.648], [7.894, 7.99, 21.677], [0.842, 7.634, 19.676], [9.672, 9.143, 20.04], [9.65, 5.595, 23.69], [4.398, 5.264, 21.877], [8.058, 6.502, 13.856], [9.649, 8.035, 23.627], [4.084, 7.122, 19.576], [4.395, 2.736, 21.687], [2.647, 9.401, 22.162], [7.811, 3.848, 17.911], [0.325, 4.902, 15.357], [4.655, 10.412, 17.746], [6.348, 9.287, 20.029], [7.887, 7.888, 19.578], [9.65, 0.34, 23.688], [6.149, 5.588, 23.691], [8.446, 1.046, 18.795], [3.11, 1.796, 18.481], [7.804, 2.761, 19.586], [2.644, 0.338, 23.691], [4.311, 5.254, 18.904], [7.898, 5.267, 21.875], [0.901, 7.989, 21.674], [6.146, 2.781, 23.641], [9.647, 4.152, 22.171], [6.263, 4.097, 20.033], [0.843, 0.766, 18.863], [2.328, 6.465, 20.054], [0.917, 10.367, 14.596], [4.087, 5.6, 15.214], [4.367, 1.702, 16.317], [6.688, 1.106, 16.584], [3.041, 7.028, 14.718], [0.988, 3.587, 17.519], [9.721, 0.418, 16.253], [0.768, 8.694, 17.93], [7.788, 6.268, 16.829], [2.343, 9.939, 16.364], [6.59, 5.634, 12.143], [6.7, 8.926, 14.758], [4.048, 1.193, 12.036], [9.58, 5.129, 17.614], [8.258, 1.458, 15.835], [10.216, 6.24, 13.607], [3.037, 7.588, 12.44], [5.515, 5.761, 14.08], [5.137, 0.455, 14.248]]}, "notes_on_the_results": {"known_limit": "Where our DFT code holds a lanthanide's 4f shell in the core, it uses pslibrary's PAW files with an added f projector. That projector was set by agreement with VASP, so a repeat in VASP isn't wholly independent. "}, "run_times": ["melt and quench of 2 cells with the learned potential PET-MAD, 64 runs (164 atoms): 3,313 to 5,301 s each on 4 vCPUs (AMD EPYC, Intel Xeon).", "r²SCAN relaxation in our DFT code, 128 runs (164 atoms): 157 to 1,051 s each on 16 vCPUs (AMD EPYC, Intel Xeon).", "HSE06 single point in our DFT code, 4 runs (164 atoms): 526 to 1,251 s each on 16 vCPUs (AMD EPYC, Intel Xeon)."]}